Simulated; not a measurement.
{"material": "amorphous Mg₀.₆Ba₀.₄O₁ on Si", "family": "amorphous insulators on silicon, germanium and other cubic channels", "design": {"channel": "Si", "host": "Mg", "guest": "Ba", "share": 0.4, "nitrogen": 0}, "what": "one cell of amorphous Mg₀.₆Ba₀.₄O₁", "formula": "Ba22Mg33O55", "method": "Quenched from the melt with the learned potential PET-MAD, which also gave the vibrations, and relaxed with its cell in r²SCAN (our DFT code). The gap with vibrations is from one snapshot, so its difference from the gap at rest is noisy. A gap is at Γ. It passes over one filled level for every 20 anions, and up to as many empty ones that are spread over fewer than ten atoms. The optical permittivity is from r²SCAN in VASP.", "check_against_measurements": {"summary": "This method failed its check, against internal photoemission from one group on 12 channels and photoemission from seven groups on silicon. Between channels, a change in the insulator's conduction edge over the channel's valence edge was 0.68 eV off (root mean square), where 0.5 was allowed and predicting no change gives 0.70. A change of insulator was 0.69 eV off for electrons, against 0.64, and 0.87 for holes, against 0.92. Without silica, both were about twice as far off as predicting no change. Against internal photoemission, the conduction edges of insulators other than silica lay 0.5 eV too low on silicon, on average, and 0.5 eV too high on germanium. Barriers for holes were 0.7 eV too high on average, and Al₂O₃'s and HfO₂'s on silicon 0.9 to 2.3 eV too high. Nine of the alloy channels weren't compared, SiGe among them. The channel's gap, which the barrier for electrons subtracts, is unchecked, as are the density, the permittivity and the bonds.", "properties": {}}, "caveats": ["By our own rule, a cell is partly crystallised if its cations' strongest Bragg peak is over half a perfect crystal's. Glassy ones have 0.15 to 0.4 of it, and some lie between.", "The hybrid's gaps of these glasses can miss those of real films by about 2 eV either way. Silica's is 9.9 eV against a measured 8.9 (Afanas'ev and Stesmans, 2000)."], "quench_ps": 13.8, "partly_crystallised": false, "density_g_cm3": 4.267, "optical_permittivity_zz": 3.299, "gap_ev": {"r2scan": 2.906, "hse06": 3.801, "dielectric_dependent_pbe0": 4.978, "dielectric_dependent_pbe0_with_vibrations": 4.884}, "cations": {"Ba": {"anions_around": 5.318, "median_bond_angstrom": 2.702}, "Mg": {"anions_around": 4.182, "median_bond_angstrom": 1.993}}, "largest_force_left_ev_angstrom": 0.019, "structure_from_learned_potential": {"lattice_angstrom": [[12.25, 0.0, 0.0], [0.0, 12.25, 0.0], [0.0, 0.0, 12.25]], "sites_fractional": [["Mg", 0.2307, 0.596, 0.8207], ["O", 0.0234, 0.3056, 0.8296], ["Mg", 0.1704, 0.8781, 0.8917], ["Mg", 0.7253, 0.543, 0.0796], ["Ba", 0.2307, 0.8867, 0.638], ["Mg", 0.4342, 0.0116, 0.7483], ["Mg", 0.4831, 0.9421, 0.1982], ["Ba", 0.6312, 0.7892, 0.0201], ["Ba", 0.058, 0.869, 0.1586], ["O", 0.9998, 0.922, 0.5282], ["Ba", 0.3083, 0.7274, 0.0633], ["O", 0.0104, 0.8855, 0.8835], ["Mg", 0.5885, 0.3888, 0.988], ["Ba", 0.0224, 0.3473, 0.4167], ["Ba", 0.9247, 0.3563, 0.0473], ["Ba", 0.3586, 0.3572, 0.7673], ["O", 0.7903, 0.152, 0.153], ["Mg", 0.711, 0.0099, 0.6521], ["Ba", 0.3842, 0.3827, 0.4459], ["O", 0.5398, 0.6932, 0.7978], ["O", 0.4436, 0.7875, 0.2087], ["O", 0.4542, 0.1972, 0.4273], ["O", 0.739, 0.4113, 0.658], ["Mg", 0.1703, 0.4755, 0.5781], ["O", 0.4417, 0.9549, 0.3575], ["O", 0.4099, 0.0529, 0.1169], ["Ba", 0.9263, 0.7867, 0.7109], ["O", 0.6646, 0.1771, 0.659], ["O", 0.4196, 0.8438, 0.6644], ["O", 0.5089, 0.3466, 0.6158], ["O", 0.5961, 0.9745, 0.758], ["O", 0.7112, 0.288, 0.4268], ["O", 0.5718, 0.4962, 0.4241], ["Mg", 0.8799, 0.477, 0.6104], ["Mg", 0.1185, 0.9491, 0.4108], ["Mg", 0.3878, 0.0563, 0.4613], ["O", 0.213, 0.3123, 0.5689], ["Mg", 0.9814, 0.0564, 0.6219], ["O", 0.7272, 0.3851, 0.1015], ["O", 0.031, 0.4254, 0.6326], ["Ba", 0.7593, 0.4576, 0.3135], ["O", 0.7133, 0.6493, 0.1998], ["Mg", 0.8329, 0.7537, 0.2219], ["O", 0.4545, 0.1051, 0.8888], ["Mg", 0.0163, 0.4673, 0.7906], ["Mg", 0.7571, 0.0014, 0.1018], ["Mg", 0.2391, 0.1535, 0.5841], ["Mg", 0.6251, 0.3258, 0.7438], ["Mg", 0.6963, 0.2298, 0.0525], ["O", 0.2138, 0.9324, 0.0372], ["Ba", 0.2217, 0.4319, 0.0489], ["O", 0.6715, 0.2587, 0.8929], ["O", 0.1179, 0.1198, 0.6818], ["Ba", 0.2412, 0.112, 0.2075], ["O", 0.2307, 0.0446, 0.4671], ["O", 0.58, 0.5582, 0.0211], ["Mg", 0.6133, 0.0921, 0.8681], ["O", 0.1435, 0.5353, 0.425], ["Mg", 0.6406, 0.3961, 0.5286], ["O", 0.3848, 0.6788, 0.4116], ["O", 0.2693, 0.2327, 0.0252], ["O", 0.3404, 0.5449, 0.9243], ["O", 0.9315, 0.2059, 0.5753], ["Ba", 0.9688, 0.68, 0.9771], ["O", 0.6403, 0.9614, 0.2055], ["O", 0.8505, 0.8685, 0.1072], ["O", 0.914, 0.5829, 0.7294], ["Mg", 0.2395, 0.6458, 0.3598], ["O", 0.8343, 0.83, 0.3637], ["Ba", 0.1491, 0.1257, 0.8884], ["Mg", 0.4898, 0.5702, 0.8923], ["Ba", 0.9807, 0.6879, 0.4367], ["Mg", 0.403, 0.7923, 0.8158], ["O", 0.5391, 0.4296, 0.8354], ["O", 0.8634, 0.0076, 0.7259], ["Ba", 0.8714, 0.064, 0.3138], ["Mg", 0.0604, 0.2726, 0.6654], ["O", 0.2784, 0.5363, 0.6754], ["Ba", 0.8436, 0.2024, 0.7969], ["O", 0.1041, 0.5375, 0.901], ["Ba", 0.4558, 0.6364, 0.5984], ["O", 0.8429, 0.5364, 0.9769], ["O", 0.9787, 0.6693, 0.2249], ["O", 0.539, 0.2688, 0.0862], ["Ba", 0.7263, 0.5684, 0.8086], ["Mg", 0.5205, 0.1916, 0.5795], ["O", 0.234, 0.583, 0.2098], ["Ba", 0.625, 0.8485, 0.3933], ["O", 0.4444, 0.8427, 0.9602], ["O", 0.757, 0.0385, 0.4925], ["Mg", 0.0814, 0.5465, 0.2454], ["O", 0.0656, 0.0246, 0.2812], ["O", 0.7694, 0.7933, 0.8483], ["Mg", 0.8467, 0.9356, 0.8823], ["O", 0.7433, 0.0399, 0.9489], ["Mg", 0.3554, 0.822, 0.3444], ["Mg", 0.4243, 0.1842, 0.0243], ["Mg", 0.7739, 0.1953, 0.5365], ["O", 0.8899, 0.5063, 0.456], ["Ba", 0.5038, 0.5939, 0.2476], ["Mg", 0.8385, 0.9027, 0.5045], ["Ba", 0.5926, 0.1743, 0.2769], ["O", 0.1904, 0.8071, 0.3631], ["O", 0.0357, 0.4018, 0.2083], ["O", 0.2407, 0.7513, 0.8297], ["Mg", 0.3669, 0.9803, 0.9728], ["O", 0.3923, 0.1034, 0.6222], ["O", 0.7298, 0.8363, 0.605], ["O", 0.2833, 0.9734, 0.8208], ["Mg", 0.638, 0.8207, 0.7436]]}, "structure_after_r2scan": {"lattice_angstrom": [[12.255, 0.091, 0.122], [0.091, 12.222, 0.142], [0.122, 0.142, 12.222]], "sites_fractional": [["Mg", 0.2297, 0.5949, 0.8186], ["O", 0.0201, 0.3016, 0.8368], ["Mg", 0.1693, 0.8731, 0.8857], ["Mg", 0.721, 0.539, 0.081], ["Ba", 0.2326, 0.8891, 0.6339], ["Mg", 0.4331, 0.0089, 0.7442], ["Mg", 0.4889, 0.9501, 0.2003], ["Ba", 0.6283, 0.7931, 0.0188], ["Ba", 0.0585, 0.868, 0.1602], ["O", 0.0019, 0.9256, 0.5261], ["Ba", 0.3112, 0.7271, 0.0639], ["O", 0.0088, 0.8786, 0.8803], ["Mg", 0.5813, 0.3891, 0.9924], ["Ba", 0.0224, 0.3452, 0.4238], ["Ba", 0.9228, 0.3479, 0.0574], ["Ba", 0.3566, 0.3511, 0.7744], ["O", 0.808, 0.1531, 0.1324], ["Mg", 0.7124, 0.0076, 0.6519], ["Ba", 0.3839, 0.3878, 0.452], ["O", 0.5397, 0.6891, 0.7901], ["O", 0.4506, 0.7933, 0.2056], ["O", 0.4596, 0.2021, 0.426], ["O", 0.7382, 0.4111, 0.661], ["Mg", 0.1679, 0.4741, 0.5806], ["O", 0.4411, 0.9578, 0.358], ["O", 0.4032, 0.0457, 0.1102], ["Ba", 0.9307, 0.7846, 0.7098], ["O", 0.6636, 0.1752, 0.6643], ["O", 0.4209, 0.8445, 0.6561], ["O", 0.5084, 0.3459, 0.6187], ["O", 0.5936, 0.97, 0.7543], ["O", 0.7188, 0.2935, 0.4292], ["O", 0.5749, 0.5031, 0.4295], ["Mg", 0.8795, 0.4776, 0.6142], ["Mg", 0.12, 0.9548, 0.4084], ["Mg", 0.3885, 0.062, 0.459], ["O", 0.2109, 0.3119, 0.5661], ["Mg", 0.9822, 0.0559, 0.6238], ["O", 0.7183, 0.3813, 0.1132], ["O", 0.0298, 0.4238, 0.6383], ["Ba", 0.7648, 0.4701, 0.3182], ["O", 0.7139, 0.6515, 0.1957], ["Mg", 0.8323, 0.7549, 0.2211], ["O", 0.4522, 0.1073, 0.882], ["Mg", 0.0128, 0.4657, 0.7962], ["Mg", 0.7609, 0.0017, 0.0977], ["Mg", 0.2364, 0.1542, 0.5842], ["Mg", 0.623, 0.3255, 0.747], ["Mg", 0.6931, 0.2292, 0.0519], ["O", 0.2101, 0.9227, 0.031], ["Ba", 0.2178, 0.4325, 0.0512], ["O", 0.6719, 0.2586, 0.8949], ["O", 0.1163, 0.1172, 0.6856], ["Ba", 0.2451, 0.1172, 0.2138], ["O", 0.2298, 0.0545, 0.4602], ["O", 0.5775, 0.558, 0.0201], ["Mg", 0.6106, 0.0888, 0.8611], ["O", 0.1435, 0.538, 0.4271], ["Mg", 0.6424, 0.398, 0.532], ["O", 0.3851, 0.6793, 0.4098], ["O", 0.2686, 0.234, 0.0203], ["O", 0.3373, 0.5513, 0.9276], ["O", 0.9312, 0.2067, 0.5805], ["Ba", 0.9632, 0.6773, 0.9818], ["O", 0.6452, 0.9776, 0.2106], ["O", 0.8519, 0.8663, 0.1014], ["O", 0.912, 0.5824, 0.7311], ["Mg", 0.2406, 0.6484, 0.3604], ["O", 0.8373, 0.8358, 0.3602], ["Ba", 0.1473, 0.1227, 0.8942], ["Mg", 0.4868, 0.5701, 0.8914], ["Ba", 0.9825, 0.6914, 0.4375], ["Mg", 0.4025, 0.7888, 0.8075], ["O", 0.5323, 0.4264, 0.8393], ["O", 0.8617, 0.0039, 0.7248], ["Ba", 0.8709, 0.0673, 0.3079], ["Mg", 0.0576, 0.2708, 0.6718], ["O", 0.2785, 0.5293, 0.6753], ["Ba", 0.8435, 0.1957, 0.8042], ["O", 0.1026, 0.5366, 0.9005], ["Ba", 0.457, 0.6327, 0.5959], ["O", 0.842, 0.5281, 0.9798], ["O", 0.979, 0.6672, 0.2277], ["O", 0.5336, 0.2638, 0.088], ["Ba", 0.7254, 0.5662, 0.8119], ["Mg", 0.5205, 0.1918, 0.582], ["O", 0.2379, 0.5833, 0.2123], ["Ba", 0.6267, 0.8571, 0.4018], ["O", 0.443, 0.8385, 0.9499], ["O", 0.7567, 0.0427, 0.4907], ["Mg", 0.0855, 0.5445, 0.252], ["O", 0.0669, 0.0296, 0.2764], ["O", 0.7689, 0.7863, 0.8478], ["Mg", 0.8445, 0.9273, 0.8817], ["O", 0.7345, 0.0284, 0.9447], ["Mg", 0.3582, 0.8246, 0.3418], ["Mg", 0.4233, 0.1803, 0.0208], ["Mg", 0.7758, 0.1966, 0.5409], ["O", 0.8928, 0.5102, 0.4596], ["Ba", 0.5046, 0.5972, 0.2486], ["Mg", 0.8423, 0.9067, 0.502], ["Ba", 0.6031, 0.1886, 0.282], ["O", 0.1925, 0.8117, 0.361], ["O", 0.0414, 0.4, 0.2128], ["O", 0.2396, 0.7505, 0.8144], ["Mg", 0.3637, 0.9759, 0.9679], ["O", 0.3902, 0.104, 0.619], ["O", 0.7341, 0.8367, 0.6027], ["O", 0.2827, 0.9731, 0.8176], ["Mg", 0.6396, 0.8168, 0.7409]]}, "run_times": ["r²SCAN and HSE06 on the channel's crystal in our DFT code (8 atoms): 26 s on 16 vCPUs (Intel Xeon).", "melt, quench and vibrations of the glass with PET-MAD, 6 runs (110 atoms): 2,483 to 2,905 s each on 4 vCPUs (AMD EPYC).", "r²SCAN relaxation of the glass in our DFT code, 6 runs (110 atoms): 106 to 374 s each on 16 vCPUs (AMD EPYC, Intel Xeon).", "levels of the glass in our DFT code, once with HSE06 and twice with dielectric-dependent PBE0, 6 runs (110 atoms): 576 to 788 s each on 16 vCPUs (AMD EPYC, Intel Xeon).", "melt and quench of the insulator on the channel with PET-MAD, 10 runs (224 atoms): 533 to 1,401 s each on 16 vCPUs (AMD EPYC, Intel Xeon).", "r²SCAN relaxation of the stack in our DFT code, 10 runs (224 atoms): 156 to 349 s each on 16 vCPUs (AMD EPYC, Intel Xeon)."]}